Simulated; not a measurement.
{"formula": "V2Ni9Sb", "space_group": "P4/mmm", "property": "electric field gradients and quadrupole couplings", "method": {"name": "r²SCAN", "program": "our DFT code", "known_error": "In our tests on 74 crystals, none a known magnet or with a U, 83 quadrupole couplings lay typically 10% from the measured ones, but small ones can be far off, and in four salts with nearly degenerate d orbitals Fe's Mössbauer splittings were mostly 1.6 to 3 times too large."}, "notes": ["The gradients are for atoms at rest. Vzz is the tensor's principal value of largest size. A coupling is the size of eQVzz/h, for the isotope's tabulated quadrupole moment Q (Stone, IAEA, INDC(NDS)-0833, 2021). A site's number counts its element's sites in the structure's order.", "Spin–orbit coupling is left out, which can move the gradients at and beside Sb. In our tests it moved some heavy elements' by next to nothing, and Bi's in Bi₂Se₃ by over half.", "The gradient at Ni1, Ni2, Ni3 and Ni4 is less sure than the known error says. In our repeats of gradients over 0.3 × 10²¹ V/m² that passed our other checks, our DFT code's and VASP's sizes differed by over a quarter at 17 of 48 sites of Ni and 12 of 44 of Ir, against 4% of all others.", "The gradients are those of the magnetic state, whose order, uneven filling of the orbitals or slight distortion can give a site a gradient or an asymmetry that the structure's symmetry forbids. Where it makes a site's atoms differ, the largest is given. An NQR line leaves out the hyperfine field of that order, which would split it."], "caution": "Some of these results are doubtful; see the notes after them.", "structure": {"cell": {"a": 3.583, "c": 10.747}, "sites": [["V", "2g", 0, 0, 0.3364], ["Ni", "1c", 0.5, 0.5, 0], ["Ni", "2e", 0, 0.5, 0.5], ["Ni", "2h", 0.5, 0.5, 0.3411], ["Ni", "4i", 0, 0.5, 0.1824], ["Sb", "1a", 0, 0, 0]], "relaxed_in": "r²SCAN", "starting_structure": "a calculated one from the Alexandria database"}, "values": {"sites": {"V": {"Vzz_1e21_V_per_m2": 0.58, "asymmetry": 0.0, "isotope": "51V", "quadrupole_coupling_size_MHz": 0.725, "highest_NQR_line_MHz": 0.155}, "Ni1": {"Vzz_1e21_V_per_m2": -5.93, "asymmetry": 0.0, "isotope": "61Ni", "quadrupole_coupling_size_MHz": 23.2, "highest_NQR_line_MHz": 11.6}, "Ni2": {"Vzz_1e21_V_per_m2": -3.22, "asymmetry": 0.23, "isotope": "61Ni", "quadrupole_coupling_size_MHz": 12.6, "highest_NQR_line_MHz": 6.36}, "Ni3": {"Vzz_1e21_V_per_m2": -3.75, "asymmetry": 0.0, "isotope": "61Ni", "quadrupole_coupling_size_MHz": 14.7, "highest_NQR_line_MHz": 7.35}, "Ni4": {"Vzz_1e21_V_per_m2": -4.07, "asymmetry": 0.27, "isotope": "61Ni", "quadrupole_coupling_size_MHz": 15.9, "highest_NQR_line_MHz": 8.06}, "Sb": {"Vzz_1e21_V_per_m2": 4.28, "asymmetry": 0.0, "Vzz_axis": "along c", "isotope": "121Sb", "quadrupole_coupling_size_MHz": 56.1, "highest_NQR_line_MHz": 16.8}}}, "ground_state": {"method": "r²SCAN", "program": "our DFT code", "energy_above_hull_meV_per_atom": 49, "magnetic_order": "antiferromagnetic"}, "notes_on_the_results": {"notes": ["By Löwdin's projections, Sb's p orbital along the axis of Vzz holds 1.28 electrons, and the two across it 1.24 each on average. These counts move charge from anions to cations, so they compare only between sites with like neighbours, and to about 0.03 electron. In our tests an imbalance of under 0.2 electron followed the gradient poorly.", "At V, Ni1, Ni2, Ni3 and Ni4, a coarser mesh of k-points may change the gradient by up to a quarter, or by 0.04 × 10²¹ V/m² where it is small.", "The remaining notes are on the crystal's structure and ground state.", "DFT often gives a metal weak moments that the real one lacks, so this one's may not be real."]}, "run_times": {"this_property": ["Our DFT code, r²SCAN single point with electric field gradients, 2 runs (24 atoms, spin-polarised): 49 s (300 k-points) and 84 s (648 k-points) on 16 vCPUs (AMD EPYC).", "Our DFT code, r²SCAN single point (24 atoms, 300 k-points, spin-polarised): 72 s on 16 vCPUs (AMD EPYC).", "Together these used 55 vCPU-minutes."]}}